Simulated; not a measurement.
{"series": "Responses to fields and strains: GaN with n Y on cation sites, in a cell of 48 formula units, as a film at -2% strain", "what_changes": "the number n", "about": "These values are gathered from the members' own records, and the series may have further members that aren't given here. A pair of members is compared in the methods that have both. The methods disagree on it if two put it in opposite orders, each by more than any stated margin, and it's otherwise too close to tell if one is within that margin. Signs are counted likewise. A percentage is null where the mean size is within the margin. Agreement between methods doesn't show that they're right.", "quantities": [{"quantity": "the wurtzite phase's static permittivity along c", "methods_and_checks": ["DFT, for one domain at 0 K, from structures that the learned potential PET-MAD proposed. Each functional has its own relaxations. Against measurements, the static permittivity of stress-free cells in r²SCAN+rVV10 had errors of +0 to +1% (2 values) in GaN."], "members": [{"member": "n = 0 (Ga48N48)", "r²SCAN+rVV10": 10.3, "r²SCAN": 10.4, "PBEsol": 10.91, "LDA": 10.45}, {"member": "n = 4 (Ga44Y4N48)", "r²SCAN+rVV10": 11.12, "r²SCAN": 11.23, "PBEsol": 11.75, "LDA": 11.29}, {"member": "n = 8 (Ga40Y8N48)", "r²SCAN+rVV10": 11.92, "r²SCAN": 12.03, "PBEsol": 12.57, "LDA": 12.13}, {"member": "n = 16 (Ga32Y16N48)", "r²SCAN+rVV10": 13.65, "r²SCAN": 13.74, "PBEsol": 14.35, "LDA": 13.93}], "agreement": {"margin": 0.05, "all methods": {"on_each_member's_sign": {"agree": 4, "disagree": 0}, "on_each_pair's_order": {"agree": 6, "disagree": 0}}, "r²SCAN against r²SCAN+rVV10": {"on_each_member's_sign": {"agree": 4, "disagree": 0}, "on_each_pair's_order": {"agree": 6, "disagree": 0}, "mean_difference": 0.103, "mean_absolute_difference_as_percent_of_the_mean_size": 0.9, "mean_absolute_difference_in_changes_between_members_as_percent_of_their_mean_size": 0.6}, "PBEsol against r²SCAN+rVV10": {"on_each_member's_sign": {"agree": 4, "disagree": 0}, "on_each_pair's_order": {"agree": 6, "disagree": 0}, "mean_difference": 0.647, "mean_absolute_difference_as_percent_of_the_mean_size": 5.5, "mean_absolute_difference_in_changes_between_members_as_percent_of_their_mean_size": 2.7}, "LDA against r²SCAN+rVV10": {"on_each_member's_sign": {"agree": 4, "disagree": 0}, "on_each_pair's_order": {"agree": 6, "disagree": 0}, "mean_difference": 0.202, "mean_absolute_difference_as_percent_of_the_mean_size": 1.7, "mean_absolute_difference_in_changes_between_members_as_percent_of_their_mean_size": 4.0}}}, {"quantity": "the wurtzite phase's e33, in C/m²", "methods_and_checks": ["DFT, for one domain at 0 K, from structures that the learned potential PET-MAD proposed. Each functional has its own relaxations. This quantity wasn't checked against measurements in GaN."], "members": [{"member": "n = 0 (Ga48N48)", "r²SCAN+rVV10": 0.59, "r²SCAN": 0.52, "PBEsol": 0.55, "LDA": 0.62}, {"member": "n = 4 (Ga44Y4N48)", "r²SCAN+rVV10": 0.78, "r²SCAN": 0.72, "PBEsol": 0.74, "LDA": 0.81}, {"member": "n = 8 (Ga40Y8N48)", "r²SCAN+rVV10": 0.9, "r²SCAN": 0.84, "PBEsol": 0.87, "LDA": 0.94}, {"member": "n = 16 (Ga32Y16N48)", "r²SCAN+rVV10": 1.32, "r²SCAN": 1.25, "PBEsol": 1.31, "LDA": 1.38}], "agreement": {"margin": 0.015, "all methods": {"on_each_member's_sign": {"agree": 4, "disagree": 0}, "on_each_pair's_order": {"agree": 6, "disagree": 0}}, "r²SCAN against r²SCAN+rVV10": {"on_each_member's_sign": {"agree": 4, "disagree": 0}, "on_each_pair's_order": {"agree": 6, "disagree": 0}, "mean_difference": -0.065, "mean_absolute_difference_as_percent_of_the_mean_size": 7.2, "mean_absolute_difference_in_changes_between_members_as_percent_of_their_mean_size": 1.7}, "PBEsol against r²SCAN+rVV10": {"on_each_member's_sign": {"agree": 4, "disagree": 0}, "on_each_pair's_order": {"agree": 6, "disagree": 0}, "mean_difference": -0.03, "mean_absolute_difference_as_percent_of_the_mean_size": 3.3, "mean_absolute_difference_in_changes_between_members_as_percent_of_their_mean_size": 4.3}, "LDA against r²SCAN+rVV10": {"on_each_member's_sign": {"agree": 4, "disagree": 0}, "on_each_pair's_order": {"agree": 6, "disagree": 0}, "mean_difference": 0.04, "mean_absolute_difference_as_percent_of_the_mean_size": 4.5, "mean_absolute_difference_in_changes_between_members_as_percent_of_their_mean_size": 4.3}}}, {"quantity": "the wurtzite phase's d33 with its plane clamped, in pm/V", "methods_and_checks": ["DFT, for one domain at 0 K, from structures that the learned potential PET-MAD proposed. Each functional has its own relaxations. This quantity wasn't checked against measurements in GaN."], "members": [{"member": "n = 0 (Ga48N48)", "r²SCAN+rVV10": 1.31, "r²SCAN": 1.17, "PBEsol": 1.29, "LDA": 1.35}, {"member": "n = 4 (Ga44Y4N48)", "r²SCAN+rVV10": 2.11, "r²SCAN": 1.97, "PBEsol": 2.1, "LDA": 2.17}, {"member": "n = 8 (Ga40Y8N48)", "r²SCAN+rVV10": 2.81, "r²SCAN": 2.66, "PBEsol": 2.87, "LDA": 2.91}, {"member": "n = 16 (Ga32Y16N48)", "r²SCAN+rVV10": 5.39, "r²SCAN": 5.15, "PBEsol": 5.65, "LDA": 5.58}], "agreement": {"margin": 0.05, "all methods": {"on_each_member's_sign": {"agree": 4, "disagree": 0}, "on_each_pair's_order": {"agree": 6, "disagree": 0}}, "r²SCAN against r²SCAN+rVV10": {"on_each_member's_sign": {"agree": 4, "disagree": 0}, "on_each_pair's_order": {"agree": 6, "disagree": 0}, "mean_difference": -0.167, "mean_absolute_difference_as_percent_of_the_mean_size": 5.8, "mean_absolute_difference_in_changes_between_members_as_percent_of_their_mean_size": 2.4}, "PBEsol against r²SCAN+rVV10": {"on_each_member's_sign": {"agree": 4, "disagree": 0}, "on_each_pair's_order": {"agree": 6, "disagree": 0}, "mean_difference": 0.0725, "mean_absolute_difference_as_percent_of_the_mean_size": 3.0, "mean_absolute_difference_in_changes_between_members_as_percent_of_their_mean_size": 7.0}, "LDA against r²SCAN+rVV10": {"on_each_member's_sign": {"agree": 4, "disagree": 0}, "on_each_pair's_order": {"agree": 6, "disagree": 0}, "mean_difference": 0.0975, "mean_absolute_difference_as_percent_of_the_mean_size": 3.4, "mean_absolute_difference_in_changes_between_members_as_percent_of_their_mean_size": 3.8}}}, {"quantity": "the wurtzite phase's thickness coupling kt², in %", "methods_and_checks": ["DFT, for one domain at 0 K, from structures that the learned potential PET-MAD proposed. Each functional has its own relaxations. This quantity wasn't checked against measurements in GaN."], "members": [{"member": "n = 0 (Ga48N48)", "r²SCAN+rVV10": 0.8, "r²SCAN": 0.7, "PBEsol": 0.7, "LDA": 0.9}, {"member": "n = 4 (Ga44Y4N48)", "r²SCAN+rVV10": 1.7, "r²SCAN": 1.4, "PBEsol": 1.5, "LDA": 1.7}, {"member": "n = 8 (Ga40Y8N48)", "r²SCAN+rVV10": 2.4, "r²SCAN": 2.1, "PBEsol": 2.2, "LDA": 2.5}, {"member": "n = 16 (Ga32Y16N48)", "r²SCAN+rVV10": 5.6, "r²SCAN": 5.0, "PBEsol": 5.5, "LDA": 5.9}], "agreement": {"margin": 0.15, "all methods": {"on_each_member's_sign": {"agree": 4, "disagree": 0}, "on_each_pair's_order": {"agree": 6, "disagree": 0}}, "r²SCAN against r²SCAN+rVV10": {"on_each_member's_sign": {"agree": 4, "disagree": 0}, "on_each_pair's_order": {"agree": 6, "disagree": 0}, "mean_difference": -0.325, "mean_absolute_difference_as_percent_of_the_mean_size": 12.4, "mean_absolute_difference_in_changes_between_members_as_percent_of_their_mean_size": 9.9}, "PBEsol against r²SCAN+rVV10": {"on_each_member's_sign": {"agree": 4, "disagree": 0}, "on_each_pair's_order": {"agree": 6, "disagree": 0}, "mean_difference": -0.15, "mean_absolute_difference_as_percent_of_the_mean_size": 5.7, "mean_absolute_difference_in_changes_between_members_as_percent_of_their_mean_size": 2.6}, "LDA against r²SCAN+rVV10": {"on_each_member's_sign": {"agree": 4, "disagree": 0}, "on_each_pair's_order": {"agree": 6, "disagree": 0}, "mean_difference": 0.125, "mean_absolute_difference_as_percent_of_the_mean_size": 4.8, "mean_absolute_difference_in_changes_between_members_as_percent_of_their_mean_size": 6.0}}}, {"quantity": "the wurtzite phase's C33, in GPa", "methods_and_checks": ["DFT, for one domain at 0 K, from structures that the learned potential PET-MAD proposed. Each functional has its own relaxations. Against measurements, the stiffness of stress-free cells in r²SCAN+rVV10 had errors of −2 to +5% (5 values) in GaN."], "members": [{"member": "n = 0 (Ga48N48)", "r²SCAN+rVV10": 449.0, "r²SCAN": 443.0, "PBEsol": 425.0, "LDA": 455.0}, {"member": "n = 4 (Ga44Y4N48)", "r²SCAN+rVV10": 370.0, "r²SCAN": 366.0, "PBEsol": 350.0, "LDA": 374.0}, {"member": "n = 8 (Ga40Y8N48)", "r²SCAN+rVV10": 321.0, "r²SCAN": 318.0, "PBEsol": 304.0, "LDA": 324.0}, {"member": "n = 16 (Ga32Y16N48)", "r²SCAN+rVV10": 246.0, "r²SCAN": 243.0, "PBEsol": 232.0, "LDA": 247.0}], "agreement": {"margin": 1.5, "all methods": {"on_each_member's_sign": {"agree": 4, "disagree": 0}, "on_each_pair's_order": {"agree": 6, "disagree": 0}}, "r²SCAN against r²SCAN+rVV10": {"on_each_member's_sign": {"agree": 4, "disagree": 0}, "on_each_pair's_order": {"agree": 6, "disagree": 0}, "mean_difference": -4.0, "mean_absolute_difference_as_percent_of_the_mean_size": 1.2, "mean_absolute_difference_in_changes_between_members_as_percent_of_their_mean_size": 1.5}, "PBEsol against r²SCAN+rVV10": {"on_each_member's_sign": {"agree": 4, "disagree": 0}, "on_each_pair's_order": {"agree": 6, "disagree": 0}, "mean_difference": -18.8, "mean_absolute_difference_as_percent_of_the_mean_size": 5.4, "mean_absolute_difference_in_changes_between_members_as_percent_of_their_mean_size": 5.0}, "LDA against r²SCAN+rVV10": {"on_each_member's_sign": {"agree": 4, "disagree": 0}, "on_each_pair's_order": {"agree": 6, "disagree": 0}, "mean_difference": 3.5, "mean_absolute_difference_as_percent_of_the_mean_size": 1.0, "mean_absolute_difference_in_changes_between_members_as_percent_of_their_mean_size": 2.4}}}]}